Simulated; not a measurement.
{"formula": "VSnSb", "space_group": "Fmmm", "property": "altermagnetism and spin splitting", "method": {"name": "r²SCAN", "program": "dft", "known_error": "Its classing of a given order agreed with a second analysis for all 137 antiferromagnets in our tests, so it is as sure as the calculated order and structure."}, "notes": ["The values leave out spin–orbit coupling.", "The remaining notes are on the crystal's structure and ground state.", "r²SCAN puts grey tin, the reference for Sn, about 0.1 eV per atom too far below white tin, the metal (against the real difference in Mehl et al., arXiv:2010.07168). So a metal's formation energy can be about 0.1 eV too high for each Sn atom, as our fit to measured intermetallics also finds, with a wide scatter. That changes its energy above the hull only where elemental Sn is a competing phase.", "r²SCAN can give a metal moments that are too large, or that the real one lacks, and can choose the wrong order.", "r²SCAN's large moments on V made several metals' volumes over 5% too large in our tests."], "values": {"is_altermagnet": false, "largest_spin_moment_within_a_sphere_μB": 1.94}, "structure": {"cell": {"a": 5.588, "b": 9.225, "c": 9.669}, "sites": [["V", "8f", 0.25, 0.25, 0.25], ["Sn", "8h", 0, 0.1574, 0], ["Sb", "8i", 0, 0, 0.3466]], "relaxed_in": "r²SCAN", "starting_structure": "a calculated one, made by putting other elements into a structure from the Materials Project or the Crystallography Open Database and relaxing it with the learned potential PET-OMat"}, "ground_state": {"method": "r²SCAN", "program": "dft", "energy_above_hull_meV_per_atom": 68, "magnetic_order": "antiferromagnetic"}, "notes_on_the_results": {"notes": ["In the calculated order, spins are opposed in all of the V–V pairs at 2.79 Å. The real crystal's pattern can be another.", "It isn't an altermagnet, since a translation takes one spin's atoms to the other's, which makes the two spins' bands the same at every k-point. None of the orders that were searched is one."]}}